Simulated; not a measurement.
{"formula": "BaSrZnO3", "space_group": "Cmcm", "property": "band gap", "method": {"name": "HSE06, without phonons or spin–orbit coupling, but for the values that name the coupling", "program": "dft", "known_error": "In our tests on 31 oxides and halides of Zn, Cd, Ga, In, Ge, Sn or Sb, HSE06's gap was nearly always narrower than the measured one, by 0.55 eV on average."}, "structure": {"cell": {"a": 3.561, "b": 11.847, "c": 10.128}, "sites": [["Ba", "4c", 0, 0.242, 0.25], ["Sr", "4a", 0, 0, 0], ["Zn", "4c", 0, 0.517, 0.25], ["O", "4c", 0, 0.9285, 0.25], ["O", "8f", 0, 0.3805, 0.6009]], "relaxed_in": "r²SCAN", "starting_structure": "a calculated one from the Alexandria database"}, "values": {"band_gap_eV": 3.81, "gap_type": "direct", "valence_top_at": "Γ", "conduction_bottom_at": "Γ", "least_direct_gap_eV": 3.81, "band_gap_with_spin_orbit_eV": 3.81}, "ground_state": {"method": "r²SCAN", "program": "dft", "energy_above_hull_meV_per_atom": 88, "band_gap_eV": 2.81, "magnetic_order": "none"}, "notes_on_the_results": {"notes": ["Spin–orbit coupling doesn't change the gap in r²SCAN on this structure, and so is taken not to change HSE06's."]}, "run_times": {"this_property": ["HSE06 single point with band energies (12 atoms, 81 k-points, bands at 6 k-points): 21 s on 16 vCPUs (AMD EPYC).", "r²SCAN+SOC single point with band energies (12 atoms, 81 k-points, with a search for the band edges over many further k-points): 13 s on 16 vCPUs (AMD EPYC).", "Together these used 9.1 vCPU-minutes.", "Of these, the runs added for a study of the band edges with spin–orbit coupling (methods run: r²SCAN+SOC) used 3.5 vCPU-minutes.", "A calculation may also rest on runs that weren't added for it."]}}